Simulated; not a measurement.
{"formula": "AgZnInSe3", "space_group": "Cm", "property": "Seebeck coefficient against doping and temperature", "of": {"carriers": "holes"}, "method": {"name": "Boltzmann equation at a constant relaxation time, on r²SCAN's bands with spin–orbit coupling and without rVV10", "program": "The DFT code and BoltzTraP2 26.3.1", "known_error": "In our tests on 18 doped crystals with gaps under 1 eV in r²SCAN, it missed 76 measured coefficients by 24 μV/K in the median, and nine in ten by under 100."}, "notes": ["BoltzTraP2 interpolated the bands from 482 k-points that symmetry leaves distinct, and misses further points near the edges by about 1 meV.", "The undoped values hang on the gap, and the coefficient above all on the assumption that electrons and holes have the same relaxation time. At 300 K they hold only for a perfect crystal, since a real one's defects can outnumber so few carriers.", "Each mass is that of one parabolic band with as many holes and the same conductivity or Seebeck coefficient. Those are of the holes alone, and count the undoped crystal's own among them.", "While one sign of carrier conducts, the coefficient depends on how the relaxation time changes with energy, and not on its length. The second set of values has scattering in proportion to the density of states, which in doped crystals missed measurements by more, nearly always falling short, and sometimes had the wrong sign.", "The highest power factor is sought among the dopings of 10¹⁷ to 10²¹ per cm³ that give the coefficient the carriers' own sign, and leave the Fermi level within 0.5 eV of the gap.", "Doping only moves the Fermi level in the static crystal's bands, which is crude at 10²¹ per cm³. Phonon drag and polarons are left out, and whether the crystal can be so doped or so heated isn't calculated.", "The remaining notes are on the crystal's structure and ground state.", "r²SCAN+rVV10 puts Cu's and Ag's filled d levels too high, so such a compound's gap is typically 0.6 to 1.1 eV too narrow, and can close."], "caution": "Some of these results are doubtful; see the notes after them.", "values": {"net_doping_per_cm3": [1e+18, 1e+19, 1e+20, 1e+21], "seebeck_coefficient_microvolt_per_K": {"300 K": [567, 369, 173, 31], "600 K": [144, 421, 235, 63], "900 K": [-117, 220, 269, 91]}, "seebeck_coefficient_with_scattering_by_density_of_states_microvolt_per_K": {"300 K": [540, 353, 160, 9], "600 K": [-362, -21, 207, 33], "900 K": [-204, -270, 84, 59]}, "seebeck_coefficient_by_axis_microvolt_per_K": {"best conducting": {"300 K": [567, 369, 172, 32], "600 K": [340, 427, 235, 65], "900 K": [24, 339, 272, 92]}, "second": {"300 K": [569, 371, 175, 23], "600 K": [-79, 404, 231, 43], "900 K": [-216, 39, 253, 68]}, "third": {"300 K": [603, 410, 210, 32], "600 K": [-410, 147, 262, 91], "900 K": [-267, -309, 225, 193]}}, "conductivity_over_relaxation_time_1e18_per_ohm_m_s": {"300 K": [0.044, 0.43, 4.2, 31], "600 K": [0.08, 0.39, 3.8, 29], "900 K": [0.57, 0.52, 3.4, 27]}, "conductivity_over_relaxation_time_by_axis_1e18_per_ohm_m_s": {"best conducting": {"300 K": [0.11, 1.1, 11, 79], "600 K": [0.16, 1.0, 9.7, 75], "900 K": [0.8, 1.1, 8.7, 70]}, "second": {"300 K": [0.017, 0.17, 1.7, 12], "600 K": [0.051, 0.16, 1.5, 11], "900 K": [0.48, 0.29, 1.3, 9.3]}, "third": {"300 K": [0.00079, 0.008, 0.087, 1.0], "600 K": [0.035, 0.013, 0.098, 0.97], "900 K": [0.43, 0.15, 0.12, 1.1]}}, "undoped_seebeck_coefficient_microvolt_per_K": {"300 K": -447, "600 K": -215, "900 K": -146}, "undoped_seebeck_coefficient_with_scattering_by_density_of_states_microvolt_per_K": {"300 K": -614, "600 K": -290, "900 K": -190}, "undoped_seebeck_coefficient_by_axis_microvolt_per_K": {"best conducting": {"300 K": -235, "600 K": -77, "900 K": -29}, "second": {"300 K": -593, "600 K": -306, "900 K": -224}, "third": {"300 K": -651, "600 K": -343, "900 K": -254}}, "undoped_conductivity_over_relaxation_time_1e18_per_ohm_m_s": {"300 K": 0.001, "600 K": 0.11, "900 K": 0.64}, "undoped_conductivity_over_relaxation_time_by_axis_1e18_per_ohm_m_s": {"best conducting": {"300 K": 0.0014, "600 K": 0.15, "900 K": 0.84}, "second": {"300 K": 0.00086, "600 K": 0.1, "900 K": 0.56}, "third": {"300 K": 0.00079, "600 K": 0.092, "900 K": 0.51}}, "undoped_carriers_of_each_sign_per_cm3": {"300 K": 2900000000000000.0, "600 K": 3.9e+17, "900 K": 2.6e+18}, "fermi_level_below_the_valence_band_top_eV": {"300 K": [-0.12, -0.05, 0.02, 0.21], "600 K": [-0.27, -0.15, -0.03, 0.2], "900 K": [-0.36, -0.27, -0.08, 0.18]}, "conductivity_mass_in_electron_masses": {"300 K": [0.65, 0.65, 0.67, 0.91], "600 K": [0.72, 0.73, 0.74, 0.97], "900 K": [0.82, 0.82, 0.83, 1.1]}, "seebeck_mass_in_electron_masses": {"300 K": [1.8, 1.8, 1.6, 1.0], "600 K": [1.4, 1.4, 1.4, 1.1], "900 K": [1.3, 1.3, 1.3, 1.1]}, "highest_power_factor_over_relaxation_time_1e10_W_per_m_K2_s": {"300 K": 13, "600 K": 23, "900 K": 32}, "doping_at_that_power_factor_per_cm3": {"300 K": 1e+20, "600 K": 2e+20, "900 K": 3e+20}, "seebeck_coefficient_at_that_power_factor_microvolt_per_K": {"300 K": 170, "600 K": 174, "900 K": 176}, "gap_of_these_bands_eV": 0.41}, "structure": {"cell": {"a": 13.861, "b": 4.132, "c": 5.985, "beta": 115.6}, "sites": [["Ag", "2a", 0, 0, 0], ["Zn", "2a", 0.3405, 0, 0.3465], ["In", "2a", 0.6696, 0, 0.6629], ["Se", "2a", 0.1792, 0, 0.9424], ["Se", "2a", 0.496, 0, 0.2661], ["Se", "2a", 0.8344, 0, 0.5642]], "relaxed_in": "r²SCAN+rVV10", "starting_structure": "a calculated one, made by putting other elements into a structure from the Materials Project or the Crystallography Open Database and relaxing it with the learned potential PET-OMat"}, "ground_state": {"method": "r²SCAN+rVV10", "program": "dft", "energy_above_hull_meV_per_atom": 18, "magnetic_order": "none"}, "notes_on_the_results": {"notes": ["The undoped crystal's own electrons and holes change the coefficient by 10 μV/K or more up to 10¹⁹ per cm³ at 600 K and up to 10¹⁹ at 900 K, and the second set's often at heavier doping and lower temperature too. Those values, of which some even have their sign reversed, hang on the gap, and on giving electrons and holes the same relaxation time. r²SCAN usually makes a gap too narrow. HSE06 gives these bands a gap of 0.93 eV.", "The bands have a gap of 0.41 eV, against a gap of 0.41 eV without spin–orbit coupling.", "Within 0.3 eV of their top, the valence bands have maxima at Γ (one valley).", "The values without an axis are for grains of all orientations side by side. In so low a symmetry the axes are the conductivity's principal ones, which are found anew at each doping and temperature. It can conduct under 5% as well along the third as it does at best, so the coefficient there is of little use, and a few carriers of the other sign can set it."]}, "run_times": {"this_property": ["r²SCAN single point, 2 runs (6 atoms): 14 s (64 k-points) and 22 s (243 k-points) on 4 vCPUs (AMD EPYC).", "r²SCAN single point with band energies (6 atoms, 144 k-points, bands at 283 k-points): 15 s on 16 vCPUs (AMD EPYC).", "r²SCAN single point with band energies (6 atoms, 144 k-points, bands at 10 k-points): 14 s on 4 vCPUs (AMD EPYC).", "r²SCAN+SOC single point with band energies, 4 runs (6 atoms, 135 k-points): from 18 s (bands at 47 k-points) to 49 s (bands at 248 k-points) on 16 vCPUs (AMD EPYC), summing to 2.1 min.", "BoltzTraP2, band interpolation and Boltzmann transport (6 atoms, 8 bands, 482 irreducible k-points): 24 s on 4 vCPUs (Intel Xeon).", "BoltzTraP2, band interpolation and search for valleys (6 atoms, 8 bands, 482 irreducible k-points): 26 s on 4 vCPUs (Intel Xeon).", "Together these used 44 vCPU-minutes."]}}